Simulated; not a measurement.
{"formula": "Y3AlS6", "space_group": "Cmc2_1", "property": "Pockels effect", "method": {"name": "r²SCAN perturbation theory for χ⁽²⁾, the Raman tensors, the Born charges and the vibrations at Γ, in a clamped cell at 0 K and at low optical frequency", "program": "The DFT code, with our own scripts for combining those by Veithen, Gonze and Ghosez's formula", "known_error": "In our tests on ten bulk crystals with gaps over 1.5 eV in r²SCAN, a main entry was typically 16% from the measured one and 0.6 to 1.3 times it, but three or four times off against films of AlN and GaN, and other entries were rougher."}, "notes": ["r is in Voigt's notation, with x, y and z along a, b and c. Symmetry gives the entries that aren't listed, and all change sign in the inverted crystal.", "Each largest value is over all polarisations of the light and directions of the field. The field's sense, which isn't given, is the one that makes r positive, and its parts' signs follow that.", "A field E changes the refractive index n by −n³rE/2.", "The remaining notes are on the crystal's structure and ground state.", "The gap in r²SCAN is typically 20 to 30% too narrow, by our tests."], "values": {"largest_r_pm_per_V": 2.03, "largest_n3r_pm_per_V": 27.9, "largest_n3r_over_the_permittivity_along_the_field_pm_per_V": 2.27, "of_the_largest_r": {"light_polarised": "along c", "field": "along c", "electrons_part_pm_per_V": 0.85, "ions_part_pm_per_V": 1.18, "clamped_permittivity_along_the_field": 12.3, "vibrations_that_give_most": [{"frequency_cm-1": 238, "part_pm_per_V": 0.74, "kinetic_energy": "79% on S and 20% on Y"}, {"frequency_cm-1": 139, "part_pm_per_V": 0.54, "kinetic_energy": "50% on S and 40% on Y"}]}, "r_pm_per_V": {"r33": 2.03, "r23": -1.33, "r42": -0.8, "r13": -0.8, "r51": -0.78}, "electrons_parts_pm_per_V": {"r33": 0.85, "r23": -0.52, "r42": -0.5, "r13": -0.5, "r51": -0.51}, "ions_parts_pm_per_V": {"r33": 1.18, "r23": -0.81, "r42": -0.3, "r13": -0.29, "r51": -0.27}, "refractive_indices_for_light_polarised": {"along a": 2.403, "along b": 2.356, "along c": 2.393}}, "structure": {"cell": {"a": 10.691, "b": 13.279, "c": 6.44}, "sites": [["Y", "4a", 0, 0.0988, 0], ["Y", "8b", 0.1846, 0.3997, 0.0864], ["Al", "4a", 0, 0.2995, 0.6271], ["S", "4a", 0, 0.2837, 0.2795], ["S", "4a", 0, 0.4575, 0.7654], ["S", "8b", 0.1627, 0.0296, 0.2924], ["S", "8b", 0.1635, 0.2333, 0.7988]], "relaxed_in": "r²SCAN", "starting_structure": "a calculated one from the Alexandria database"}, "ground_state": {"method": "r²SCAN", "program": "dft", "energy_above_hull_meV_per_atom": 0, "magnetic_order": "none"}, "notes_on_the_results": {"notes": ["The electrons' response keeps r²SCAN's own gap, which is about 2.7 eV on its k-mesh, though a mesh can miss the band edges. The cell is clamped, as above its acoustic resonances, so the part that a piezoelectric strain adds is left out.", "The product n³r is largest for about the same light and field as r.", "The ratio of n³r to the clamped permittivity along the field is largest for about the same light and field as r."]}, "run_times": {"this_property": ["r²SCAN DFPT Raman tensors and χ⁽²⁾ with their ground state (20 atoms, 36 k-points, further k-points of its own for the field's response): 2.5 min on 16 vCPUs (AMD EPYC).", "r²SCAN DFPT Γ-point phonons, permittivity and Born charges with their ground state (20 atoms, 48 k-points, further k-points of its own for the field's response): 93 s on 16 vCPUs (AMD EPYC).", "Together these used 65 vCPU-minutes."]}}